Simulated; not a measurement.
{"formula": "Nb2FeB2", "space_group": "Immm", "property": "orbital make-up of the electronic states", "method": {"name": "r²SCAN, with Löwdin's projections of the states", "program": "our DFT code", "known_error": "In our tests on 61 crystals, our DFT code and VASP agreed within 0.05 eV on a centre and 1 point on a share nine times in ten, but another choice of orbitals often changes a share by 10 to 60% of itself, and typically moves a centre by 0.1 eV, or by 0.3 for an early metal's d and 0.7 for a metal's p."}, "notes": ["Our DFT code projects the states on free atoms' orbitals, made orthogonal by Löwdin's method, and our own script averages over energy, so counts and shares are approximate.", "A shell's centre is the mean energy of the middle 80% of its filled states, over all its element's atoms, and its marks are the means around their 10% and 90% points. Its count includes its share of the bonds, so a formally empty shell has one too.", "Energies are from the Fermi level, and states are counted down to −12 eV, or −17 for Nb 4d and B 2p. A shell may have gaps between its marks, so its centre is a mean and needn't be a level. Weight in a distant band can pull a mark far out, and the centre too.", "Densities of states are of both spins, and are converged to about 5%, except beside narrow peaks and in dips. Those at the Fermi level are averaged over about 0.1 eV, so beside a steep edge they take in its tail.", "The rest of the states lies in shells that aren't named, such as most elements' outer s, or in no orbital, as between the atoms. Most metals' empty p shells aren't projected on, so their neighbours' counts and shares take in part of that weight.", "The remaining notes are on the crystal's structure and ground state.", "r²SCAN puts the magnetic metals Cr, Fe and Co too low in energy beside many of their compounds, so one that has been made can seem unstable, most of all where that element is among its competing phases.", "r²SCAN can give a metal moments that are too large, or that the real one lacks, and can choose the wrong order."], "caution": "The crystal's structure or ground state is in some doubt; see the notes after the results.", "values": {"filled_shells": {"Nb 4d": {"electrons_per_atom": 4.1, "centre_eV": -2.77, "lower_mark_eV": -6.6, "upper_mark_eV": -0.7}, "Fe 3d": {"electrons_per_atom": 6.6, "centre_eV": -2.7, "lower_mark_eV": -4.6, "upper_mark_eV": -0.8}, "B 2p": {"electrons_per_atom": 2.6, "centre_eV": -3.78, "lower_mark_eV": -7.1, "upper_mark_eV": -1.4}}, "states_at_the_fermi_level_per_eV_per_atom": 0.34, "mean_states_per_eV_per_atom_in_ranges_from_the_fermi_level": {"−1.5 to 0 eV": 0.6, "−0.3 to 0 eV": 0.38, "0 to 0.3 eV": 0.37, "0 to 1.5 eV": 0.45}, "shares_at_the_fermi_level_percent": {"Nb 4d": 50, "Fe 3d": 32, "B 2p": 13, "the rest": 6}, "states_at_the_fermi_level_per_eV_per_atom_of_its_element": {"Nb 4d": 0.42, "Fe 3d": 0.54, "B 2p": 0.11}}, "structure": {"cell": {"a": 3.255, "b": 4.777, "c": 7.29}, "sites": [["Nb", "4i", 0, 0, 0.2899], ["Fe", "2b", 0, 0.5, 0.5], ["B", "4g", 0, 0.3097, 0]], "relaxed_in": "r²SCAN", "starting_structure": "a calculated one from the Alexandria database"}, "ground_state": {"method": "r²SCAN", "program": "our DFT code", "energy_above_hull_meV_per_atom": 73, "magnetic_order": "ferromagnetic"}, "notes_on_the_results": {"notes": ["Within 1.5 eV of the Fermi level the density of states, per eV and atom and averaged over about 0.1 eV, is highest (0.87) at −1.05 eV. Within 1.5 eV of the Fermi level it is lowest (0.34) at the Fermi level.", "The remaining notes are on the crystal's structure and ground state.", "Another structure of this formula, one from the Materials Project in space group P4/mbm, lies 54 meV per atom below the crystal."]}, "run_times": {"this_property": ["Our DFT code, r²SCAN single point with density of states (5 atoms, 13×13×13 k-mesh, 24×24×24 k-mesh for the density of states, spin-polarised): 31 s on 16 vCPUs (AMD EPYC)."]}}